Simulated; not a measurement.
{"formula": "BaAlSi", "space_group": "P-6m2", "property": "electric field gradients and quadrupole couplings", "method": {"name": "r²SCAN", "program": "dft", "known_error": "In our tests on 74 crystals, 83 quadrupole couplings of various elements lay typically 10% from the measured ones, and within 25% four times in five, though small ones can be far off."}, "notes": ["The gradients are for atoms at rest. Vzz is the tensor's principal value of largest size. A coupling is the size of eQVzz/h, for the isotope's tabulated quadrupole moment Q (Stone, IAEA, INDC(NDS)-0833, 2021)."], "caution": "Some of these results are doubtful; see the notes after them.", "structure": {"cell": {"a": 4.308, "c": 5.206}, "sites": [["Ba", "1a", 0, 0, 0], ["Al", "1d", "1/3", "2/3", 0.5], ["Si", "1f", "2/3", "1/3", 0.5]], "relaxed_in": "r²SCAN", "starting_structure": "a calculated one from the Materials Project"}, "values": {"sites": {"Ba": {"Vzz_1e21_V_per_m2": -1.34, "asymmetry": 0.0, "isotope": "137Ba", "quadrupole_coupling_size_MHz": 7.62, "highest_NQR_line_MHz": 3.81}, "Al": {"Vzz_1e21_V_per_m2": 0.48, "asymmetry": 0.0, "Vzz_axis": "along c", "isotope": "27Al", "quadrupole_coupling_size_MHz": 1.7, "highest_NQR_line_MHz": 0.511}, "Si": {"Vzz_1e21_V_per_m2": 0.05, "asymmetry": 0.0}}}, "ground_state": {"method": "r²SCAN", "program": "dft", "energy_above_hull_meV_per_atom": 0, "magnetic_order": "none"}, "notes_on_the_results": {"notes": ["By Löwdin's projections, Al's p orbital along the axis of Vzz holds 0.83 electrons, and the two across it 0.68 each on average. These counts move charge from anions to cations, so they compare only between sites with like neighbours, and to about 0.03 electron. In our tests an imbalance of under 0.2 electron followed the gradient poorly.", "At Ba and Si, a coarser mesh of k-points may change the gradient by up to a quarter, or by 0.04 × 10²¹ V/m² where it is small."]}, "run_times": {"this_property": ["r²SCAN single point with electric field gradients (3 atoms, 14,872 k-points): 10 s on 16 vCPUs (AMD EPYC).", "r²SCAN single point with electric field gradients (3 atoms, 5,776 k-points): 16 s on 4 vCPUs (AMD EPYC).", "r²SCAN single point (3 atoms, 3,328 k-points): 14 s on 4 vCPUs (AMD EPYC).", "Together these used 4.7 vCPU-minutes."]}}